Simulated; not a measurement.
{"material": "Cu(111) on LaGaO₃(100) (orthorhombic perovskite structure)", "family": "metal films on oxides and halides", "design": {"metal": "Cu(111)", "substrate": "LaGaO3(100)"}, "interface": "Cu(111) on LaGaO₃(100) (orthorhombic perovskite structure)", "metal_structure": "fcc", "model": "A clean film on a clean face, at 0 K. It is strained to a common cell with at least six of its atoms to a layer, and never to a smaller one or a multiple of that, even where the two lattices match, so it usually meets the face at many different sites. The work of adhesion is the work to part them, or twice the metal's surface energy if that is less. The contact angle follows from it by the Young–Dupré equation.", "method": "r²SCAN+rVV10 with PAW at 450 eV, in the DFT code. The learned potential PET-MAD searched for the face's reconstruction and the film's placing, and DFT relaxed the lowest that it found, with the ceramic's lower half held and the film's outer layers rigid. There is no dipole correction. Each material's crystal and surface energy, and an insulator's band edges, were calculated once beforehand, and aren't among this design's timed runs.", "check_against_measurements": {"summary": "The work of adhesion was compared with published wetting, mostly read at second hand (Harding 1970, Ogino 1973, Li 1992, Gladkikh 2015, and others). Nearly all is of liquid drops, whose works were divided by 0.78, the median ratio of the liquids' measured tensions to the calculated surface energies. On 46 pairs, changes were 0.73 J/m² off, against 0.84 for predicting none, but changes of substrate alone were no better than predicting none, and Fe, Co and Ni on silica came out about 1 J/m² too low. So the least change is supported only for a change of metal. A single contact angle, fitted to all pairs, does better, at 0.60. Pairs that reacted in the laboratory were left out, though some are allowed here, such as Ti on MgO. The angle was not scored, and the height and the barrier are unchecked. Three pairs that were found later, on Y₂O₃ and BaTiO₃, were missed by 0.4 to 0.6 J/m², and leave those figures nearly as they are. Only 16 of the listed crystals were compared, so the rest are unchecked, as are films of Sb, Bi and compounds.", "properties": {"work of adhesion": {"bar": "missed, with an error in a change of 0.73 J/m² where at most 0.45 was allowed, and 73% of signs right where 80% were needed", "least_change_taken_as_resolved": "0.8 J/m²"}}, "failed": {"a work of adhesion's change between two substrates": "an error in a change of 0.68 J/m², against a bar of 0.45 and 0.60 for predicting no change"}}, "known_limit": "The work to part is the strained film's, while the metal's surface energy is the unstrained one. The contact angle, the cap on the work of adhesion and any interface energy therefore mix the two, and may be biased where the strain changes the film's area by over 5%, as it does in this cell. The size of that bias wasn't calculated.", "work_of_adhesion_J_per_m2": 1.16, "work_to_part_J_per_m2": 1.16, "work_to_part_before_sides_relax_J_per_m2": 1.47, "work_to_part_by_PET_MAD_J_per_m2": 0.89, "contact_angle_degrees": 112, "metal_surface_energy_J_per_m2": 1.85, "ceramic_surface_energy_mean_of_both_faces_J_per_m2": 1.59, "first_layer_above_highest_ceramic_atom_angstrom": 1.64, "first_layer_to_nearest_ceramic_atom": {"Cu–O": {"least_angstrom": 2.02, "mean_angstrom": 2.51}, "Cu–La": {"least_angstrom": 3.01, "mean_angstrom": 3.45}, "Cu–Ga": {"least_angstrom": 2.76, "mean_angstrom": 3.39}}, "in_the_top_angstrom_of_a_cell_of_the_bare_face": "3 O and 1 La", "area_angstrom2": 128.1, "film_principal_strains": [0.0614, -0.0005], "angle_as_laid_between_film_shortest_in_plane_bond_and_face_shortest_repeat_degrees": 8.0, "k_mesh": [3, 2, 1], "electron_barrier_with_HSE06_edges_eV": 1.81, "ceramic_HSE06_gap_on_its_mesh_eV": 5.53, "barrier_range_over_the_middle_atoms_eV": 0.34, "barrier_definition": "The bulk's HSE06 conduction edge, lined up on the electrostatic potential at the slab's middle atoms, less the slab's r²SCAN+rVV10 Fermi level. The range is the span of those atoms' line-ups. That span is between single sites of a thin, relaxed slab, and isn't the mean's error. In 173 test designs the innermost atoms alone moved the mean by at most about 0.25 eV.", "bulk_HSE06_and_r2SCAN_edges_seconds_on_16_CPUs": 175, "crystals": ["LaGaO₃ is indexed in Pnma, with a = 5.481 Å, b = 7.755 Å, c = 5.508 Å, as DFT relaxed it. It started from the Crystallography Open Database's entry 1526869, which PET-MAD relaxed first."], "structure_relaxed_by_PET_MAD": {"cell_angstrom": [[-7.755, 5.508, 0.0], [-7.755, -11.015, 0.0], [0.0, 0.0, 29.162]], "elements": ["O", "O", "O", "O", "O", "O", "La", "La", "La", "O", "O", "O", "Ga", "Ga", "Ga", "Ga", "Ga", "Ga", "O", "O", "O", "La", "La", "La", "O", "O", "O", "O", "O", "O", "O", "O", "O", "O", "O", "O", "La", "La", "La", "O", "O", "O", "Ga", "Ga", "Ga", "Ga", "Ga", "Ga", "O", "O", "O", "La", "La", "La", "O", "O", "O", "O", "O", "O", "O", "O", "O", "O", "O", "O", "La", "La", "La", "O", "O", "O", "Ga", "Ga", "Ga", "Ga", "Ga", "Ga", "O", "O", "O", "La", "La", "La", "O", "O", "O", "O", "O", "O", "O", "O", "O", "O", "O", "O", "La", "La", "La", "O", "O", "O", "Ga", "Ga", "Ga", "Ga", "Ga", "Ga", "O", "O", "O", "La", "La", "La", "O", "O", "O", "O", "O", "O", "Cu", "Cu", "Cu", "Cu", "Cu", "Cu", "Cu", "Cu", "Cu", "Cu", "Cu", "Cu", "Cu", "Cu", "Cu", "Cu", "Cu", "Cu", "Cu", "Cu", "Cu", "Cu", "Cu", "Cu", "Cu", "Cu", "Cu", "Cu", "Cu", "Cu", "Cu", "Cu", "Cu", "Cu", "Cu", "Cu", "Cu", "Cu", "Cu", "Cu", "Cu", "Cu", "Cu", "Cu", "Cu", "Cu", "Cu", "Cu", "Cu", "Cu", "Cu", "Cu", "Cu", "Cu", "Cu", "Cu", "Cu", "Cu", "Cu", "Cu", "Cu", "Cu", "Cu", "Cu", "Cu", "Cu", "Cu", "Cu", "Cu", "Cu", "Cu", "Cu", "Cu", "Cu", "Cu", "Cu", "Cu", "Cu", "Cu", "Cu", "Cu", "Cu", "Cu", "Cu", "Cu", "Cu", "Cu", "Cu"], "positions_angstrom": [[-11.711, -3.77, 5.5], [-3.956, 1.738, 5.5], [-3.956, -3.77, 5.5], [-7.678, -9.276, 5.5], [-7.678, 1.739, 5.5], [-7.678, -3.769, 5.5], [-9.695, -2.87, 6.322], [-9.695, -8.378, 6.322], [-9.695, 2.637, 6.322], [-5.818, -5.89, 6.349], [-13.574, -5.89, 6.349], [-5.818, -0.383, 6.349], [-7.688, -5.351, 6.534], [-7.688, -10.859, 6.534], [-7.688, 0.156, 6.534], [-11.703, -5.351, 6.534], [-3.948, 0.156, 6.534], [-3.948, -5.351, 6.534], [-9.694, -5.35, 6.51], [-1.939, 0.157, 6.51], [-9.694, 0.157, 6.51], [-13.573, -2.79, 6.552], [-5.817, 2.717, 6.552], [-5.817, -2.79, 6.552], [-11.418, -1.52, 7.59], [-11.418, -7.027, 7.59], [-3.663, -1.52, 7.59], [-7.972, -1.52, 7.591], [-7.972, -7.027, 7.591], [-7.972, 3.988, 7.591], [-11.898, -4.327, 8.124], [-4.142, 1.181, 8.124], [-4.142, -4.327, 8.124], [-7.49, -9.834, 8.124], [-7.49, 1.181, 8.124], [-7.49, -4.326, 8.124], [-9.694, -0.07, 9.069], [-9.694, -5.577, 9.069], [-1.939, -0.07, 9.069], [-5.817, -7.89, 9.191], [-5.817, 3.125, 9.191], [-5.817, -2.382, 9.191], [-7.738, -2.735, 9.205], [-7.738, -8.243, 9.205], [-7.738, 2.772, 9.205], [-11.651, -2.735, 9.205], [-11.651, -8.243, 9.205], [-3.896, -2.735, 9.205], [-9.695, -3.085, 9.18], [-9.695, -8.593, 9.18], [-9.695, 2.422, 9.18], [-13.572, -5.502, 9.418], [-5.817, 0.006, 9.418], [-5.817, -5.502, 9.418], [-11.352, -1.256, 10.479], [-11.352, -6.764, 10.479], [-3.596, -1.256, 10.479], [-8.037, -1.256, 10.479], [-8.037, -6.764, 10.479], [-8.037, 4.251, 10.479], [-11.863, -3.976, 10.832], [-4.118, 1.53, 10.838], [-4.109, -3.975, 10.834], [-7.518, -9.482, 10.833], [-7.515, 1.53, 10.833], [-7.515, -3.974, 10.839], [-9.694, -2.755, 11.833], [-9.692, -8.249, 11.839], [-1.942, -2.749, 11.824], [-5.812, -5.828, 12.019], [-13.578, -5.829, 12.015], [-5.811, -0.342, 12.022], [-7.77, -5.523, 12.006], [-7.778, -11.028, 12.002], [-7.769, -0.014, 12.003], [-11.614, -5.518, 12.004], [-3.86, -0.013, 12.009], [-11.61, -0.014, 12.003], [-9.688, -5.194, 12.09], [-1.943, 0.327, 12.083], [-9.69, 0.323, 12.082], [-13.569, -2.817, 12.141], [-5.82, 2.699, 12.134], [-5.809, -2.826, 12.148], [-11.406, -1.578, 13.176], [-11.42, -7.077, 13.17], [-3.63, -1.564, 13.22], [-7.976, -1.568, 13.191], [-7.953, -7.08, 13.19], [-8.002, 3.929, 13.177], [-11.831, -4.354, 13.667], [-4.106, 1.147, 13.689], [-4.077, -4.351, 13.678], [-7.544, -9.867, 13.671], [-7.534, 1.149, 13.679], [-7.538, -4.356, 13.69], [-9.686, -0.056, 14.603], [-9.698, -5.567, 14.617], [-1.937, -0.032, 14.616], [-5.8, -8.086, 14.648], [-5.825, 2.968, 14.623], [-5.807, -2.546, 14.636], [-7.797, -2.725, 14.742], [-7.8, -8.251, 14.745], [-7.795, 2.798, 14.744], [-11.581, -2.716, 14.745], [-11.6, -8.223, 14.729], [-3.816, -2.738, 14.768], [-9.69, -3.13, 14.721], [-9.707, -8.626, 14.655], [-9.671, 2.352, 14.791], [-13.566, -5.626, 14.796], [-5.825, -0.14, 14.788], [-5.817, -5.652, 14.802], [-11.488, -1.106, 15.842], [-11.512, -6.677, 15.87], [-3.688, -1.218, 15.963], [-7.882, -1.194, 15.915], [-7.888, -6.71, 15.884], [-7.88, 4.401, 15.852], [-11.288, -2.202, 17.553], [-8.776, -3.276, 17.566], [-14.061, 1.329, 17.617], [-11.622, 0.33, 17.485], [-13.373, -3.738, 17.569], [-10.912, -4.63, 17.624], [-8.386, -5.691, 17.574], [-13.711, -1.201, 17.75], [-12.941, -6.211, 17.696], [-10.572, -7.167, 17.598], [-15.806, -2.73, 17.516], [-15.119, -7.69, 17.538], [-12.655, -8.771, 17.556], [-17.946, -4.149, 17.626], [-15.5, -5.161, 17.482], [-17.227, -9.236, 17.556], [-14.742, -10.122, 17.622], [-12.294, -11.189, 17.588], [-17.628, -6.699, 17.627], [-9.044, -0.705, 17.623], [-14.439, -12.695, 17.598], [-19.73, -8.258, 17.525], [-12.2, -1.075, 19.621], [-9.773, -2.092, 19.568], [-7.311, -3.063, 19.594], [-12.546, 1.411, 19.56], [-14.366, -2.601, 19.614], [-11.894, -3.558, 19.586], [-9.388, -4.608, 19.576], [-14.712, -0.063, 19.635], [-14.013, -5.108, 19.58], [-11.495, -6.073, 19.65], [-9.073, -7.111, 19.561], [-16.128, -6.586, 19.577], [-13.664, -7.613, 19.581], [-11.188, -8.567, 19.593], [-16.433, -4.088, 19.556], [-18.233, -8.095, 19.584], [-15.775, -9.065, 19.582], [-13.259, -10.119, 19.595], [-18.565, -5.58, 19.615], [-17.863, -10.613, 19.547], [-15.389, -11.576, 19.632], [-12.948, -12.62, 19.565], [-13.22, 0.034, 21.606], [-10.752, -0.967, 21.606], [-8.284, -1.969, 21.606], [-5.817, -2.97, 21.606], [-15.335, -1.468, 21.606], [-12.867, -2.469, 21.606], [-10.4, -3.471, 21.606], [-7.932, -4.472, 21.606], [-14.982, -3.972, 21.606], [-12.515, -4.973, 21.606], [-10.047, -5.974, 21.606], [-17.097, -5.474, 21.606], [-14.63, -6.475, 21.606], [-12.162, -7.476, 21.606], [-9.694, -8.478, 21.606], [-19.212, -6.976, 21.606], [-16.745, -7.977, 21.606], [-14.277, -8.978, 21.606], [-11.81, -9.98, 21.606], [-18.86, -9.479, 21.606], [-16.392, -10.48, 21.606], [-13.925, -11.482, 21.606], [-11.34, -2.302, 23.662], [-8.872, -3.304, 23.662], [-14.16, 1.202, 23.662], [-11.692, 0.201, 23.662], [-13.455, -3.805, 23.662], [-10.987, -4.806, 23.662], [-8.519, -5.807, 23.662], [-13.807, -1.301, 23.662], [-13.102, -6.308, 23.662], [-10.634, -7.309, 23.662], [-15.922, -2.803, 23.662], [-15.217, -7.81, 23.662], [-12.75, -8.812, 23.662], [-18.038, -4.305, 23.662], [-15.57, -5.307, 23.662], [-17.332, -9.312, 23.662], [-14.865, -10.314, 23.662], [-12.397, -11.315, 23.662], [-17.685, -6.809, 23.662], [-9.224, -0.8, 23.662], [-14.512, -12.817, 23.662], [-19.8, -8.311, 23.662]]}, "structure_relaxed_by_DFT": {"cell_angstrom": [[-7.755, 5.508, 0.0], [-7.755, -11.015, 0.0], [0.0, 0.0, 29.162]], "elements": ["O", "O", "O", "O", "O", "O", "La", "La", "La", "O", "O", "O", "Ga", "Ga", "Ga", "Ga", "Ga", "Ga", "O", "O", "O", "La", "La", "La", "O", "O", "O", "O", "O", "O", "O", "O", "O", "O", "O", "O", "La", "La", "La", "O", "O", "O", "Ga", "Ga", "Ga", "Ga", "Ga", "Ga", "O", "O", "O", "La", "La", "La", "O", "O", "O", "O", "O", "O", "O", "O", "O", "O", "O", "O", "La", "La", "La", "O", "O", "O", "Ga", "Ga", "Ga", "Ga", "Ga", "Ga", "O", "O", "O", "La", "La", "La", "O", "O", "O", "O", "O", "O", "O", "O", "O", "O", "O", "O", "La", "La", "La", "O", "O", "O", "Ga", "Ga", "Ga", "Ga", "Ga", "Ga", "O", "O", "O", "La", "La", "La", "O", "O", "O", "O", "O", "O", "Cu", "Cu", "Cu", "Cu", "Cu", "Cu", "Cu", "Cu", "Cu", "Cu", "Cu", "Cu", "Cu", "Cu", "Cu", "Cu", "Cu", "Cu", "Cu", "Cu", "Cu", "Cu", "Cu", "Cu", "Cu", "Cu", "Cu", "Cu", "Cu", "Cu", "Cu", "Cu", "Cu", "Cu", "Cu", "Cu", "Cu", "Cu", "Cu", "Cu", "Cu", "Cu", "Cu", "Cu", "Cu", "Cu", "Cu", "Cu", "Cu", "Cu", "Cu", "Cu", "Cu", "Cu", "Cu", "Cu", "Cu", "Cu", "Cu", "Cu", "Cu", "Cu", "Cu", "Cu", "Cu", "Cu", "Cu", "Cu", "Cu", "Cu", "Cu", "Cu", "Cu", "Cu", "Cu", "Cu", "Cu", "Cu", "Cu", "Cu", "Cu", "Cu", "Cu", "Cu", "Cu", "Cu", "Cu", "Cu"], "positions_angstrom": [[-11.711, -3.77, 5.5], [-3.956, 1.738, 5.5], [-3.956, -3.77, 5.5], [-7.678, -9.276, 5.5], [-7.678, 1.739, 5.5], [-7.678, -3.769, 5.5], [-9.695, -2.87, 6.322], [-9.695, -8.378, 6.322], [-9.695, 2.637, 6.322], [-5.818, -5.89, 6.349], [-13.574, -5.89, 6.349], [-5.818, -0.383, 6.349], [-7.688, -5.351, 6.534], [-7.688, -10.859, 6.534], [-7.688, 0.156, 6.534], [-11.703, -5.351, 6.534], [-3.948, 0.156, 6.534], [-3.948, -5.351, 6.534], [-9.694, -5.35, 6.51], [-1.939, 0.157, 6.51], [-9.694, 0.157, 6.51], [-13.573, -2.79, 6.552], [-5.817, 2.717, 6.552], [-5.817, -2.79, 6.552], [-11.418, -1.52, 7.59], [-11.418, -7.027, 7.59], [-3.663, -1.52, 7.59], [-7.972, -1.52, 7.591], [-7.972, -7.027, 7.591], [-7.972, 3.988, 7.591], [-11.898, -4.327, 8.124], [-4.142, 1.181, 8.124], [-4.142, -4.327, 8.124], [-7.49, -9.834, 8.124], [-7.49, 1.181, 8.124], [-7.49, -4.326, 8.124], [-9.694, -0.07, 9.069], [-9.694, -5.577, 9.069], [-1.939, -0.07, 9.069], [-5.817, -7.89, 9.191], [-5.817, 3.125, 9.191], [-5.817, -2.382, 9.191], [-7.738, -2.735, 9.205], [-7.738, -8.243, 9.205], [-7.738, 2.772, 9.205], [-11.651, -2.735, 9.205], [-11.651, -8.243, 9.205], [-3.896, -2.735, 9.205], [-9.695, -3.085, 9.18], [-9.695, -8.593, 9.18], [-9.695, 2.422, 9.18], [-13.572, -5.502, 9.418], [-5.817, 0.006, 9.418], [-5.817, -5.502, 9.418], [-11.352, -1.256, 10.479], [-11.352, -6.764, 10.479], [-3.596, -1.256, 10.479], [-8.037, -1.256, 10.479], [-8.037, -6.764, 10.479], [-8.037, 4.251, 10.479], [-11.874, -3.973, 10.81], [-4.126, 1.533, 10.814], [-4.12, -3.972, 10.814], [-7.51, -9.48, 10.811], [-7.51, 1.533, 10.813], [-7.509, -3.973, 10.816], [-9.696, -2.747, 11.865], [-9.692, -8.246, 11.864], [-1.943, -2.742, 11.866], [-5.815, -5.832, 11.974], [-13.575, -5.83, 11.969], [-5.813, -0.337, 11.976], [-7.766, -5.513, 12.003], [-7.771, -11.017, 11.998], [-7.766, -0.003, 11.999], [-11.62, -5.507, 11.999], [-3.866, -0.003, 12.003], [-11.62, -0.003, 12.002], [-9.69, -5.174, 12.061], [-1.943, 0.341, 12.055], [-9.693, 0.342, 12.059], [-13.571, -2.804, 12.147], [-5.818, 2.71, 12.139], [-5.815, -2.812, 12.152], [-11.411, -1.557, 13.166], [-11.419, -7.06, 13.16], [-3.647, -1.542, 13.202], [-7.977, -1.547, 13.178], [-7.962, -7.069, 13.169], [-7.985, 3.95, 13.164], [-11.861, -4.325, 13.629], [-4.122, 1.174, 13.647], [-4.11, -4.326, 13.641], [-7.523, -9.84, 13.633], [-7.51, 1.174, 13.643], [-7.517, -4.326, 13.647], [-9.688, -0.03, 14.595], [-9.7, -5.542, 14.605], [-1.938, -0.023, 14.603], [-5.808, -8.042, 14.636], [-5.821, 2.998, 14.613], [-5.815, -2.504, 14.626], [-7.797, -2.705, 14.749], [-7.802, -8.235, 14.751], [-7.789, 2.808, 14.748], [-11.591, -2.702, 14.753], [-11.598, -8.209, 14.738], [-3.83, -2.724, 14.767], [-9.694, -3.101, 14.628], [-9.707, -8.617, 14.596], [-9.678, 2.393, 14.647], [-13.569, -5.602, 14.807], [-5.819, -0.105, 14.799], [-5.827, -5.623, 14.824], [-11.482, -1.071, 15.82], [-11.492, -6.635, 15.84], [-3.672, -1.18, 15.932], [-7.896, -1.144, 15.884], [-7.914, -6.644, 15.827], [-7.892, 4.429, 15.828], [-11.282, -2.206, 17.524], [-8.758, -3.286, 17.559], [-14.063, 1.332, 17.603], [-11.606, 0.33, 17.477], [-13.37, -3.727, 17.55], [-10.915, -4.624, 17.599], [-8.376, -5.704, 17.557], [-13.704, -1.2, 17.748], [-12.952, -6.21, 17.69], [-10.577, -7.168, 17.577], [-15.8, -2.74, 17.5], [-15.129, -7.7, 17.51], [-12.651, -8.774, 17.53], [-17.951, -4.146, 17.61], [-15.496, -5.163, 17.476], [-17.218, -9.237, 17.573], [-14.749, -10.118, 17.605], [-12.292, -11.192, 17.581], [-17.632, -6.701, 17.612], [-9.045, -0.713, 17.606], [-14.436, -12.699, 17.583], [-19.722, -8.269, 17.505], [-12.192, -1.079, 19.601], [-9.765, -2.098, 19.546], [-7.307, -3.064, 19.584], [-12.552, 1.405, 19.548], [-14.364, -2.602, 19.596], [-11.894, -3.562, 19.568], [-9.392, -4.617, 19.557], [-14.711, -0.064, 19.62], [-14.015, -5.106, 19.568], [-11.493, -6.073, 19.626], [-9.069, -7.113, 19.537], [-16.125, -6.588, 19.551], [-13.658, -7.615, 19.56], [-11.19, -8.567, 19.576], [-16.442, -4.094, 19.545], [-18.233, -8.096, 19.568], [-15.767, -9.067, 19.576], [-13.262, -10.121, 19.577], [-18.563, -5.582, 19.598], [-17.86, -10.622, 19.541], [-15.384, -11.579, 19.608], [-12.941, -12.621, 19.545], [-13.219, 0.031, 21.581], [-10.751, -0.97, 21.581], [-8.283, -1.972, 21.581], [-5.816, -2.973, 21.581], [-15.334, -1.471, 21.581], [-12.866, -2.472, 21.581], [-10.399, -3.474, 21.581], [-7.931, -4.475, 21.581], [-14.981, -3.974, 21.581], [-12.514, -4.976, 21.581], [-10.046, -5.977, 21.581], [-17.096, -5.476, 21.581], [-14.629, -6.478, 21.581], [-12.161, -7.479, 21.581], [-9.694, -8.48, 21.581], [-19.212, -6.978, 21.581], [-16.744, -7.98, 21.581], [-14.276, -8.981, 21.581], [-11.809, -9.982, 21.581], [-18.859, -9.482, 21.581], [-16.391, -10.483, 21.581], [-13.924, -11.485, 21.581], [-11.339, -2.305, 23.637], [-8.871, -3.307, 23.637], [-14.159, 1.2, 23.637], [-11.691, 0.198, 23.637], [-13.454, -3.807, 23.637], [-10.986, -4.809, 23.637], [-8.518, -5.81, 23.637], [-13.806, -1.304, 23.637], [-13.101, -6.311, 23.637], [-10.634, -7.312, 23.637], [-15.921, -2.806, 23.637], [-15.216, -7.813, 23.637], [-12.749, -8.814, 23.637], [-18.037, -4.308, 23.637], [-15.569, -5.31, 23.637], [-17.332, -9.315, 23.637], [-14.864, -10.316, 23.637], [-12.396, -11.318, 23.637], [-17.684, -6.812, 23.637], [-9.224, -0.803, 23.637], [-14.511, -12.82, 23.637], [-19.799, -8.314, 23.637]]}, "run_times": ["search of a film's placings with PET-MAD (208 atoms): 154 s on 16 vCPUs (AMD EPYC).", "r²SCAN+rVV10 relaxation of a slab, 5 runs (88 to 208 atoms): 49 to 911 s each on 16 vCPUs (AMD EPYC, Intel Xeon).", "r²SCAN+rVV10 levels of a slab (208 atoms): 273 s on 16 vCPUs (AMD EPYC)."]}